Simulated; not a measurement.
{"formula": "Tl2Au2P2Se6", "space_group": "C2/m", "property": "infrared spectrum", "method": {"name": "r²SCAN+rVV10, from the harmonic vibrations at Γ and the Born charges, with the response to a field in r²SCAN", "program": "dft", "known_error": "In our tests of r²SCAN on 200 measured infrared and Raman lines of 41 crystals, half of the frequencies were within 1.6% and nine in ten within 7%, soft ones worst, but no intensity was compared with a measurement."}, "notes": ["By symmetry, the optical modes are 10Ag + 8Bg, seen in Raman spectra alone; and 6Au + 9Bu, seen in infrared spectra alone.", "Only a few kinds of bond are examined in naming a mode's motion, so it may also stretch others.", "The lines are at their harmonic, transverse frequencies. Stability away from Γ wasn't calculated. Intensities are areas, averaged over directions and for a mole of the formula as it's written. A relative one has the largest as 100, and is null where symmetry forbids the line. Brackets give the direction of the field that is absorbed. Only the main shares of the kinetic energy are given.", "The values leave out spin–orbit coupling.", "The remaining notes are on the crystal's structure and ground state.", "Without spin–orbit coupling, a narrow gap in r²SCAN+rVV10 of a compound of Sb, Te, Hg or Tl can be too wide as well as too narrow."], "caution": "Some of these results are doubtful; see the notes after them.", "structure": {"cell": {"a": 12.248, "b": 7.163, "c": 8.363, "beta": 121.6}, "sites": [["Tl", "4i", 0.2186, 0, 0.7731], ["Au", "4g", 0, 0.2673, 0], ["P", "4i", 0.4664, 0, 0.3463], ["Se", "4i", 0.2598, 0, 0.1826], ["Se", "8j", 0.0604, 0.2435, 0.3262]], "relaxed_in": "r²SCAN+rVV10", "starting_structure": "a measured one from the Crystallography Open Database"}, "values": {"infrared_active_lines": 15, "strongest_line_cm-1": 455, "its_intensity_km_per_mol": 630, "total_intensity_km_per_mol": 1472, "highest_polar_longitudinal_frequency_cm-1": 468, "lines": [{"frequency_cm-1": 18, "symmetry": "Bg", "relative_intensity": null, "raman_active": true, "kinetic_energy": "Tl 65%, Se 19%, Au 16%"}, {"frequency_cm-1": 24, "symmetry": "Au (∥ b)", "relative_intensity": 3, "raman_active": false, "kinetic_energy": "Se 72%, Tl 23%"}, {"frequency_cm-1": 24, "symmetry": "Bg", "relative_intensity": null, "raman_active": true, "kinetic_energy": "Se 59%, Au 36%"}, {"frequency_cm-1": 30, "symmetry": "Ag", "relative_intensity": null, "raman_active": true, "kinetic_energy": "Tl 89%"}, {"frequency_cm-1": 34, "symmetry": "Au (∥ b)", "relative_intensity": 7, "raman_active": false, "kinetic_energy": "Tl 46%, Se 39%"}, {"frequency_cm-1": 35, "symmetry": "Bu (⊥ b)", "relative_intensity": 7, "raman_active": false, "kinetic_energy": "Tl 62%, Se 21%"}, {"frequency_cm-1": 37, "symmetry": "Ag", "relative_intensity": null, "raman_active": true, "kinetic_energy": "Tl 86%"}, {"frequency_cm-1": 37, "symmetry": "Bg", "relative_intensity": null, "raman_active": true, "kinetic_energy": "Se 50%, Tl 31%, Au 19%"}, {"frequency_cm-1": 42, "symmetry": "Bu (⊥ b)", "relative_intensity": 6, "raman_active": false, "kinetic_energy": "Tl 65%, Au 21%"}, {"frequency_cm-1": 48, "symmetry": "Ag", "relative_intensity": null, "raman_active": true, "kinetic_energy": "Au 83%"}, {"frequency_cm-1": 64, "symmetry": "Bu (⊥ b)", "relative_intensity": 2, "raman_active": false, "kinetic_energy": "Au 57%, Se 37%"}, {"frequency_cm-1": 65, "symmetry": "Bg", "relative_intensity": null, "raman_active": true, "kinetic_energy": "Au 57%, Se 43%"}, {"frequency_cm-1": 65, "symmetry": "Au (∥ b)", "relative_intensity": 3, "raman_active": false, "kinetic_energy": "Au 50%, Se 46%"}, {"frequency_cm-1": 68, "symmetry": "Ag", "relative_intensity": null, "raman_active": true, "kinetic_energy": "Se 79%"}, {"frequency_cm-1": 73, "symmetry": "Bg", "relative_intensity": null, "raman_active": true, "kinetic_energy": "Se 65%, Au 32%"}, {"frequency_cm-1": 92, "symmetry": "Bu (⊥ b)", "relative_intensity": 11, "raman_active": false, "kinetic_energy": "Se 84%"}, {"frequency_cm-1": 104, "symmetry": "Ag", "relative_intensity": null, "raman_active": true, "kinetic_energy": "Se 95%"}, {"frequency_cm-1": 117, "symmetry": "Au (∥ b)", "relative_intensity": 0, "raman_active": false, "kinetic_energy": "Se 89%"}, {"frequency_cm-1": 118, "symmetry": "Bu (⊥ b)", "relative_intensity": 2, "raman_active": false, "kinetic_energy": "Se 93%"}, {"frequency_cm-1": 131, "symmetry": "Bg", "relative_intensity": null, "raman_active": true, "kinetic_energy": "Se 88%"}, {"frequency_cm-1": 144, "symmetry": "Ag", "relative_intensity": null, "raman_active": true, "kinetic_energy": "Se 90%"}, {"frequency_cm-1": 191, "symmetry": "Bu (⊥ b)", "relative_intensity": 1, "raman_active": false, "kinetic_energy": "Se 58%, P 31%"}, {"frequency_cm-1": 196, "symmetry": "Au (∥ b)", "relative_intensity": 0, "raman_active": false, "kinetic_energy": "Se 99%"}, {"frequency_cm-1": 207, "symmetry": "Ag", "relative_intensity": null, "raman_active": true, "kinetic_energy": "Se 99%"}, {"frequency_cm-1": 229, "symmetry": "Bg", "relative_intensity": null, "raman_active": true, "kinetic_energy": "Se 62%, Au 38%"}, {"frequency_cm-1": 231, "symmetry": "Ag", "relative_intensity": null, "raman_active": true, "kinetic_energy": "Se 99%"}, {"frequency_cm-1": 232, "symmetry": "Bu (⊥ b)", "relative_intensity": 7, "raman_active": false, "kinetic_energy": "Se 65%, Au 34%"}, {"frequency_cm-1": 282, "symmetry": "Bu (⊥ b)", "relative_intensity": 38, "raman_active": false, "kinetic_energy": "P 61%, Se 38%"}, {"frequency_cm-1": 422, "symmetry": "Au (∥ b)", "relative_intensity": 45, "raman_active": false, "kinetic_energy": "P 81%, Se 19%", "motion": "stretches P–Se"}, {"frequency_cm-1": 431, "symmetry": "Bg", "relative_intensity": null, "raman_active": true, "kinetic_energy": "P 85%", "motion": "stretches P–Se"}, {"frequency_cm-1": 447, "symmetry": "Ag", "relative_intensity": null, "raman_active": true, "kinetic_energy": "P 93%", "motion": "stretches P–Se and P–P"}, {"frequency_cm-1": 455, "symmetry": "Bu (⊥ b)", "relative_intensity": 100, "raman_active": false, "kinetic_energy": "P 81%, Se 19%", "motion": "stretches P–Se"}, {"frequency_cm-1": 483, "symmetry": "Ag", "relative_intensity": null, "raman_active": true, "kinetic_energy": "P 90%", "motion": "stretches P–Se"}]}, "ground_state": {"method": "r²SCAN+rVV10", "program": "dft", "energy_above_hull_meV_per_atom": 0, "magnetic_order": "none"}, "notes_on_the_results": {"notes": ["The Born charges, as means over directions and each element's atoms, are 2.15 for Tl, 0.33 for Au, 1.94 for P and −1.47 for Se. A line's dipole needn't follow from the mean Born charges, since their principal values run from −0.04 to 1.04 for Au, from 1.44 to 2.66 for P and from −2.64 to −0.95 for Se.", "The lowest vibration at Γ, at 18 cm⁻¹, is too near zero to tell whether the crystal would distort."]}, "run_times": {"this_property": ["r²SCAN+rVV10 finite-difference Γ-point phonons with their ground state, 2 runs (12 atoms): 4.5 min (72 k-points) and 14 min (288 k-points) on 16 vCPUs (Intel Xeon).", "r²SCAN DFPT permittivity and Born charges with their ground state (12 atoms, 72 k-points, further k-points of its own for the field's response): 69 s on 16 vCPUs (AMD EPYC).", "Together these used 5.2 vCPU-hours."]}}